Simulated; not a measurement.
{"formula": "Cs2AsBrCl6", "space_group": "Fm-3m", "property": "effective masses", "method": {"name": "r²SCAN+rVV10 without spin–orbit coupling or phonons, as the bare bands' conductivity masses, averaged over each edge's carriers at 300 K", "program": "The DFT code and BoltzTraP2 26.3.1"}, "notes": ["The distance to the next band is the least at one k-point, among the states within 0.1 eV of the edge.", "Spin–orbit coupling splits a degenerate valence top, and in our tests on nine cubic crystals made the holes' density-of-states mass 1.8 times lighter."], "caution": "Some of these results are doubtful; see the notes after them.", "structure": {"cell": {"a": 10.729}, "sites": [["Cs", "8c", 0.25, 0.25, 0.25], ["As", "4a", 0, 0, 0], ["Br", "4b", 0.5, 0.5, 0.5], ["Cl", "24e", 0.2169, 0, 0]], "relaxed_in": "r²SCAN+rVV10", "starting_structure": "a calculated one from the Materials Project"}, "values": {"electron_mass_mₑ": 0.21, "electron_density_of_states_mass_mₑ": 0.28, "effective_density_of_conduction_states_at_300_K_per_cm3": 3.8e+18, "conduction_bottom_at": "Γ", "distance_to_the_next_conduction_band_eV": 4.58, "hole_mass_mₑ": 0.81, "hole_density_of_states_mass_mₑ": 7.7, "effective_density_of_valence_states_at_300_K_per_cm3": 5.4e+20, "valence_top_at": "L", "distance_to_the_next_valence_band_eV": 0.0}, "ground_state": {"method": "r²SCAN+rVV10", "program": "dft", "energy_above_hull_meV_per_atom": 71, "magnetic_order": "none"}, "notes_on_the_results": {"notes": ["Two bands meet at the valence top, to within 5 meV.", "The gap of these bands, 0.23 eV, is well under HSE06's with spin–orbit coupling, 0.43, so a light band's mass is probably too light.", "The remaining notes are on the crystal's structure and ground state.", "In r²SCAN+rVV10, a gap as narrow as this crystal's is often half the real one, or less."], "on_the_method": {"known_error": "These bands' gap is far from HSE06's, which our tests don't cover, and a light band's mass can then be off by a factor of two or more."}}, "run_times": {"this_property": ["r²SCAN+rVV10 single point with band energies, 2 runs (10 atoms, 4×4×4 k-mesh): 6 s (bands at 1 k-point) and 9 s (bands at 16 k-points) on 4 vCPUs (Intel Xeon).", "r²SCAN+rVV10 single point with band energies, 5 runs (10 atoms, 4×4×4 k-mesh): from 4 s (bands at 96 k-points) to 14 s (bands at 247 k-points) on 16 vCPUs, summing to 49 s.", "BoltzTraP2, band interpolation and Boltzmann transport (10 atoms, 3 bands, 486 irreducible k-points): 10 s on 4 vCPUs (Intel Xeon).", "Together these used 15 vCPU-minutes."]}}